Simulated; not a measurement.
{"formula": "Sc3RuC4", "space_group": "Immm", "property": "vacancy", "of": {"defect": "Ru vacancy", "charge": 0}, "method": {"name": "r²SCAN supercell, relaxed in a fixed cell", "program": "dft", "known_error": "In 25 pure metals the vacancy's energy was 0.3 eV from the measured one on average and up to 1.1 eV off; no alloy or metallic compound was checked, and of magnetic compounds only two oxides, whose O vacancies were 0.3 and 0.9 eV too high."}, "notes": ["It is in a supercell of 72 atoms that repeats every 9.9 Å.", "In the compound the chemical potential of Ru is at most its element's, and wherever it is lower, the vacancy costs less by as much."], "structure": {"cell": {"a": 3.311, "b": 4.495, "c": 12.366}, "sites": [["Sc", "2a", 0, 0, 0], ["Sc", "4j", 0.5, 0, 0.3105], ["Ru", "2c", 0.5, 0.5, 0], ["C", "8l", 0, 0.3416, 0.3705]], "relaxed_in": "r²SCAN", "starting_structure": "a measured one from the Crystallography Open Database"}, "values": {"formation_energy_with_its_atom_put_in_its_element_eV": 1.85, "the_same_with_no_atom_moved_eV": 2.69, "element_as": "hcp Ru (space group P6_3/mmc)", "change_of_net_moment_muB": 0.0}, "ground_state": {"method": "r²SCAN", "program": "dft", "energy_above_hull_meV_per_atom": 0, "magnetic_order": "none"}, "notes_on_the_results": {"notes": ["Relaxing moves the nearest atoms: 4 C by 0.14 Å outwards.", "The vacancy is set against the supercell relaxed without it, which lies 0.11 eV under the undistorted crystal. A learned potential (PET-OMat) gave DFT its first guess, and found no other low minimum by pushing the atoms around this vacancy."]}, "run_times": {"this_property": ["The learned potential PET-OMat, relaxations of a supercell with a vacancy (71 atoms, 1 defect position): 57 s on 16 vCPUs (AMD EPYC).", "r²SCAN relaxation in a fixed cell, 2 runs (3×3×3 k-mesh, 6 steps): 30 s (72 atoms) and 31 s (71 atoms) on 16 vCPUs (AMD EPYC).", "r²SCAN single point, 6 runs: from 17 s (71 atoms, 3×3×3 k-mesh) to 75 s (71 atoms, 192 k-points) on 16 vCPUs (AMD EPYC), summing to 4.3 min.", "r²SCAN single point (8 atoms, 243 k-points): 6 s on 4 vCPUs (AMD EPYC).", "Together these used 1.7 vCPU-hours.", "Its runs, timed or not, include those on the perfect crystal, but not any shared ones behind its element's energy."]}}